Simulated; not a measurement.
{"formula": "YZr2Cu9", "space_group": "R-3m", "property": "relaxed structure and formation energy", "method": {"name": "r²SCAN", "program": "dft", "known_error": "On alloys and other crystals with few anions or none in our tests, it missed measured formation enthalpies by 0.05 eV per atom and volumes by 1.5% on average. Its competing phases and elements may have used any of our builds. Put on one zero, their energies agreed within 0.13 meV per atom in nine of ten, but about one magnetic run in fifty ended in another state."}, "notes": ["A learned potential took the relaxation's first steps, and DFT finished it. No distortion of lower symmetry was looked for, except any that an order of spins or orbitals brings, so the crystal may be unstable against one.", "The hull is built from a list of measured and predicted phases of these elements, in the same method. Most of those were relaxed by a learned potential and then loosely by DFT, which in a few left the potential's cell as it was.", "In our tests the cohesive energies of 22 transition metals missed by 0.4 eV per atom on average, and a compound carries its elements' errors in proportion.", "The states at the Fermi level are averaged over about 0.1 eV.", "A label such as Cu1 counts that element's sites, in the structure's order.", "The formation energy is relative to hcp Y (ferromagnetic in r²SCAN, unlike the real metal; the moments lower that metal by about 40 meV per Y atom), ω-Zr (lower in r²SCAN than its usual form) and fcc Cu.", "Our list of phases has no other structure of this formula, so none was compared.", "r²SCAN can give a metal moments that are too large, or that the real one lacks, and can choose the wrong order."], "caution": "Some of these results are doubtful; see the notes after them.", "structure": {"cell": {"a": 5.011, "c": 24.41}, "sites": [["Y", "3a", 0, 0, 0], ["Zr", "6c", 0, 0, 0.1444], ["Cu", "3b", 0, 0, 0.5], ["Cu", "6c", 0, 0, 0.3325], ["Cu", "18h", 0.1663, 0.8337, 0.2496]], "relaxed_in": "r²SCAN", "before_relaxation": {"source": "a calculated one from the Alexandria database", "space_group": "R-3m", "cell": {"a": 5.077, "c": 24.441}, "sites": [["Y", "3a", 0, 0, 0], ["Zr", "6c", 0, 0, 0.1513], ["Cu", "3b", 0, 0, 0.5], ["Cu", "6c", 0, 0, 0.3323], ["Cu", "18h", 0.1667, 0.8333, 0.2496]]}}, "values": {"formation_energy_eV_per_atom": -0.149, "energy_above_hull_meV_per_atom": 45, "cohesive_energy_eV_per_atom": 4.36, "band_gap_eV": 0.0, "states_at_fermi_level_per_eV_per_atom": 0.71, "unenhanced_sommerfeld_coefficient_mJ_per_K2_per_mol_of_atoms": 1.68, "density_g_per_cm3": 7.91, "volume_Å3_per_atom": 14.74, "magnetic_order": "antiferromagnetic", "kind_of_order_is_decided_in_this_method": false, "net_moment_μB_per_formula_unit": 0.0, "dimensions_of_bonding": 3, "is_polar": false, "nearest_neighbours_Å": {"Cu–Cu": 2.49, "Y–Cu": 2.89, "Zr–Cu": 2.91}, "neighbours": {"Y": "18 Cu (6 at 2.89 and 12 at 3.23 Å) and 2 Zr at 3.53 Å", "Zr": "12 Cu (6 at 2.91, 3 at 2.94 and 3 at 2.95 Å), 3 Zr at 3.09 Å and 1 Y at 3.53 Å", "Cu1": "6 Cu at 2.49 Å and 6 Zr at 2.94 Å [icosahedron]", "Cu2": "9 Cu (3 at 2.49, 3 at 2.52 and 3 at 2.89 Å) and 3 Y at 2.89 Å", "Cu3": "7 Cu at 2.49 to 2.52 Å, 3 Zr (2 at 2.91 and 1 at 2.95 Å) and 2 Y at 3.23 Å [icosahedron]"}, "lowest_mixture_of_other_formulas": [{"formula": "Zr14Cu51", "space_group": "P-6", "share_of_atoms": 0.661, "formation_energy_eV_per_atom": -0.176, "structure_is_from": "the Materials Project"}, {"formula": "YCu2", "space_group": "Imma", "share_of_atoms": 0.25, "formation_energy_eV_per_atom": -0.244, "structure_is_from": "the Materials Project"}, {"formula": "Zr3Cu8", "space_group": "Pnma", "share_of_atoms": 0.089, "formation_energy_eV_per_atom": -0.181, "structure_is_from": "the Materials Project"}], "energy_above_that_mixture_meV_per_atom": 45}, "notes_on_the_results": {"notes": ["The magnetic order is undecided, since the lowest states are too close to rank with confidence."]}, "run_times": {"relaxation_and_ground_state": ["The learned potential PET-MAD, first guess at the structure, which DFT may not use (12 atoms): 9 s on 4 vCPUs (Intel Xeon).", "r²SCAN single point, 4 runs (12 atoms): from 13 s (196 k-points, light settings) to 36 s (196 k-points, spin-polarised, light settings) on 4 vCPUs (Intel Xeon), summing to 98 s.", "r²SCAN single point, 8 runs (spin-polarised): from 15 s (24 atoms, 98 k-points, light settings) to 3.7 min (24 atoms, 128 k-points, light settings) on 16 vCPUs, summing to 8.4 min.", "r²SCAN relaxation, 2 runs (256 k-points, spin-polarised): 16 s (12 atoms, 6 steps) and 59 s (24 atoms, 4 steps) on 16 vCPUs.", "r²SCAN single point (12 atoms, 196 k-points, spin-polarised, light settings): 2.9 min on 4 vCPUs (Intel Xeon).", "r²SCAN single point, 2 runs (spin-polarised, light settings): 35 s (24 atoms, 98 k-points) and 5.0 min (48 atoms, 64 k-points) on 16 vCPUs.", "r²SCAN single point with band energies (24 atoms, 256 k-points, bands at 88 k-points, spin-polarised): 2.8 min on 16 vCPUs (Intel Xeon).", "Together these used 5.1 vCPU-hours."]}}